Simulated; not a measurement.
{"formula": "NaAlNpO5", "space_group": "C2/c", "property": "relaxed structure and formation energy", "method": {"name": "r²SCAN", "program": "dft", "known_error": "On compounds of Pa to Cm in our tests, with or without rVV10, it missed over 50 measured formation enthalpies by 0.07 to 0.08 eV per atom and 147 volumes by 2.2% on average."}, "notes": ["A learned potential took the relaxation's first steps, and DFT finished it. No distortion of lower symmetry was looked for, except any that an order of spins or orbitals brings, so the crystal may be unstable against one.", "The values with spin–orbit coupling rest on a further run, with no atom moved and the spins started along c. All the others leave it out. With Pa to Cm we haven't tested the coupling's effect on the formation energy against measurement, and it can differ much between functionals and between programs.", "The hull is built from a list of measured and predicted phases of these elements, in the same method. Most of those were relaxed by a learned potential and then loosely by DFT, which in a few left the potential's cell as it was.", "In our tests the cohesive energies of Th to Cm missed by up to 1 eV per atom.", "A label such as O1 counts that element's sites, in the structure's order.", "The formation energy is relative to bcc Na, fcc Al, α-Np and O₂ molecules.", "Our list of phases has no other structure of this formula, so none was compared.", "A partly filled 5f shell has several states in r²SCAN, and a calculation can end in one that is up to 0.1 eV per atom above the lowest, with another gap and another ranking of the magnetic orders.", "The moments on neptunium are the spins alone, without the orbital moment, which opposes the spin and is usually as large or larger. The real moments on neptunium, and their order, may be quite different, or they may vanish.", "Neptunium has no stable isotope, so this crystal is radioactive.", "Its gap is called direct or indirect in the zone of the magnetic cell, which is twice as large as the crystal's primitive cell and folds its bands. r²SCAN puts the filled 5f levels of neptunium too high and the empty ones too low, so the real gap may be much wider than r²SCAN's, as it was by 1.5 to 2 eV in our tests of three dioxides.", "With spin–orbit coupling a gap in r²SCAN is usually too narrow, so it needn't be nearer the real one than the gap without.", "r²SCAN can choose the wrong magnetic order, or give one to a crystal that really has none."], "values": {"formation_energy_eV_per_atom": -2.911, "energy_above_hull_meV_per_atom": 76, "cohesive_energy_eV_per_atom": 5.82, "band_gap_eV": 1.96, "gap_is_direct": true, "least_direct_gap_eV": 1.96, "density_g_per_cm3": 5.49, "volume_Å3_per_atom": 13.88, "magnetic_order": "antiferromagnetic", "kind_of_order_is_decided_in_this_method": true, "net_moment_μB_per_formula_unit": 0.0, "formation_energy_with_spin_orbit_eV_per_atom": -2.95, "band_gap_with_spin_orbit_eV": 1.64, "dimensions_of_bonding": 3, "is_polar": false, "nearest_neighbours_Å": {"Al–O": 1.76, "Np–O": 2.03, "Na–O": 2.31}, "neighbours": {"Na": "7 O (5 at 2.31 to 2.50 and 2 at 2.97 Å) [2 more O at 3.55 Å]", "Al": "4 O (2 at 1.76 and 2 at 1.77 Å) [AlO₄ tetrahedron, angles 102 to 113°]", "Np": "6 O (2 at 2.03, 2 at 2.06 and 2 at 2.09 Å) [NpO₆ octahedron]", "O1": "2 Np at 2.09 Å (137° apart) and 1 Na at 2.31 Å", "O2": "1 Al at 1.77 Å, 1 Np at 2.06 Å and 2 Na at 2.50 and 2.97 Å", "O3": "1 Al at 1.76 Å, 1 Np at 2.03 Å and 1 Na at 2.49 Å"}, "shortest_distances_of_other_pairs_Å": {"Na–Al": 3.19, "Al–Np": 3.45, "Na–Np": 3.49, "Np–Np": 3.89}, "lowest_mixture_of_other_formulas": [{"formula": "Na2Np2O7", "space_group": "C2/m", "share_of_atoms": 0.688, "formation_energy_eV_per_atom": -2.841, "structure_is_by_analogy": true}, {"formula": "Al2O3", "space_group": "R-3c", "share_of_atoms": 0.312, "formation_energy_eV_per_atom": -3.308, "structure_is_from": "the Materials Project"}], "energy_above_that_mixture_meV_per_atom": 76}, "structure": {"cell": {"a": 6.932, "b": 9.118, "c": 7.781, "beta": 115.42}, "sites": [["Na", "4e", 0, 0.3372, 0.25], ["Al", "4e", 0, 0.687, 0.25], ["Np", "4a", 0, 0, 0], ["O", "4e", 0, 0.0835, 0.25], ["O", "8f", 0.1058, 0.2004, 0.6266], ["O", "8f", 0.1914, 0.4343, 0.9091]], "relaxed_in": "r²SCAN", "before_relaxation": {"source": "a calculated one from the Alexandria database", "space_group": "C2/c", "cell": {"a": 7.097, "b": 9.188, "c": 7.886, "beta": 115.86}, "sites": [["Na", "4e", 0, 0.3344, 0.25], ["Al", "4e", 0, 0.685, 0.25], ["Np", "4a", 0, 0, 0], ["O", "4e", 0, 0.0797, 0.25], ["O", "8f", 0.0967, 0.203, 0.621], ["O", "8f", 0.1936, 0.4374, 0.903]]}}, "notes_on_the_results": {"notes": ["Through its 7 O, Na shares edges with 2 Na, 1 Al and 4 Np, and corners with 4 Al. Through its 4 O, Al shares an edge with 1 Na, and corners with 4 Na and 4 Np. Through its 6 O, Np shares edges with 4 Na, and corners with 4 Al and 2 Np (Np–O–Np 137°)."]}, "run_times": {"relaxation_and_ground_state": ["The learned potential PET-OMat, first guess at the structure, which DFT may not use (16 atoms): 7 s on 4 vCPUs (AMD EPYC).", "r²SCAN single point, 7 runs: from 8 s (16 atoms, 30 k-points, light settings) to 49 s (32 atoms, 15 k-points, spin-polarised, light settings) on 4 vCPUs, summing to 3.6 min.", "r²SCAN single point, 16 runs (spin-polarised): from 7 s (16 atoms, 30 k-points, light settings) to 52 s (32 atoms, 90 k-points) on 16 vCPUs, summing to 6.3 min.", "r²SCAN relaxation (16 atoms, 45 k-points, spin-polarised, 8 steps): 79 s on 16 vCPUs (Intel Xeon).", "r²SCAN single point with band energies, 3 runs (32 atoms, spin-polarised): from 38 s (20 k-points, bands at 13 k-points) to 1.9 min (90 k-points, bands at 71 k-points) on 16 vCPUs (Intel Xeon), summing to 3.4 min.", "r²SCAN+SOC single point with band energies, 2 runs (32 atoms, 20 k-points): 5.4 min (bands at 13 k-points) and 45 min (with a search for the band edges over many further k-points) on 16 vCPUs (Intel Xeon).", "Together these used 17 vCPU-hours."]}}